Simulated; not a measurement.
{"formula": "Ba5PtSe4", "space_group": "I4/mmm", "property": "relaxed structure and formation energy", "method": {"name": "r²SCAN+rVV10", "program": "our DFT code", "known_error": "On compounds with a large volume per atom in our tests, it missed measured formation enthalpies by 0.06 eV per atom and volumes by 1.7% on average. Its competing phases and elements may have used any of our builds. Put on one zero, their energies agreed within 0.13 meV per atom in nine of ten, but about one magnetic run in fifty ended in another state."}, "notes": ["A learned potential took the relaxation's first steps, and DFT finished it. No distortion of lower symmetry was looked for, except any that an order of spins or orbitals brings, so the crystal may be unstable against one.", "The values with spin–orbit coupling rest on a further run, with no atom moved. All the others leave it out. In our tests on six compounds, our DFT code and VASP differed by 0.01 eV per atom on average in the coupling's effect on the formation energy.", "The hull is built from a list of measured and predicted phases of these elements, in the same method. Most of those were relaxed by a learned potential and then loosely by DFT, which in a few left the potential's cell as it was.", "In our tests the cohesive energies of 22 transition metals missed by 0.4 eV per atom on average, and a compound carries its elements' errors in proportion.", "A label such as Ba1 counts that element's sites, in the structure's order.", "The formation energy is relative to bcc Ba, fcc Pt and trigonal Se.", "Our list of phases has no other structure of this formula, so none was compared.", "The gap in r²SCAN+rVV10 is typically 20 to 30% too narrow, by our tests.", "With spin–orbit coupling a gap in r²SCAN+rVV10 is usually too narrow, so it needn't be nearer the real one than the gap without."], "values": {"formation_energy_eV_per_atom": -2.044, "energy_above_hull_meV_per_atom": 42, "cohesive_energy_eV_per_atom": 4.85, "band_gap_eV": 1.66, "gap_is_direct": false, "least_direct_gap_eV": 1.71, "density_g_per_cm3": 5.64, "volume_Å3_per_atom": 35.28, "magnetic_order": "none", "formation_energy_with_spin_orbit_eV_per_atom": -2.024, "band_gap_with_spin_orbit_eV": 1.4, "least_direct_gap_with_spin_orbit_eV": 1.4, "dimensions_of_bonding": 3, "is_polar": false, "nearest_neighbours_Å": {"Ba–Pt": 3.2, "Ba–Se": 3.26}, "neighbours": {"Ba1": "2 Se at 3.26 Å and 4 Pt at 3.28 Å", "Ba2": "6 Se (4 at 3.28, 1 at 3.29 and 1 at 3.31 Å) [BaSe₆ octahedron]", "Ba3": "1 Pt at 3.20 Å and 5 Se (4 at 3.28 and 1 at 3.32 Å)", "Pt": "6 Ba (2 at 3.20 and 4 at 3.28 Å) [octahedron]", "Se1": "6 Ba (1 at 3.26, 4 at 3.28 and 1 at 3.29 Å)", "Se2": "6 Ba (4 at 3.28, 1 at 3.31 and 1 at 3.32 Å)"}, "lowest_mixture_of_other_formulas": [{"formula": "BaSe", "space_group": "Fm-3m", "share_of_atoms": 0.8, "formation_energy_eV_per_atom": -2.395, "structure_is_from": "the Materials Project"}, {"formula": "BaPt", "space_group": "P6_3/mmc", "share_of_atoms": 0.2, "formation_energy_eV_per_atom": -0.852, "structure_is_from": "the Materials Project"}], "energy_above_that_mixture_meV_per_atom": 42}, "structure": {"cell": {"a": 4.64, "c": 32.767}, "sites": [["Ba", "2a", 0, 0, 0], ["Ba", "4e", 0, 0, 0.1997], ["Ba", "4e", 0, 0, 0.4022], ["Pt", "2b", 0, 0, 0.5], ["Se", "4e", 0, 0, 0.0994], ["Se", "4e", 0, 0, 0.3009]], "relaxed_in": "r²SCAN+rVV10", "before_relaxation": {"source": "a calculated one from the Alexandria database", "space_group": "I4/mmm", "cell": {"a": 4.698, "c": 33.244}, "sites": [["Ba", "2a", 0, 0, 0], ["Ba", "4e", 0, 0, 0.1997], ["Ba", "4e", 0, 0, 0.402], ["Pt", "2b", 0, 0, 0.5], ["Se", "4e", 0, 0, 0.0999], ["Se", "4e", 0, 0, 0.3006]]}}, "notes_on_the_results": {"notes": ["Through its 2 Se, Ba1 shares corners with 10 Ba (Ba–Se–Ba 89 to 180°). Through its 6 Se, Ba2 shares edges with 12 Ba, and corners with 6 Ba (Ba–Se–Ba 179 to 180°). Through its 5 Se, Ba3 shares edges with 8 Ba, and corners with 9 Ba (Ba–Se–Ba 89 to 180°). That count leaves out Pt.", "No moments survive from a start with parallel spins.", "The band gap is indirect, from the zone-boundary point k = (0, 0, 1) to the zone-boundary point k = (0.5, 0, 0.5). The least direct gap lies at the zone-boundary point k = (0.5, 0, 0.5). Here k is in the reciprocal axes of the conventional cell."]}, "run_times": {"relaxation_and_ground_state": ["The learned potential PET-MAD, first guess at the structure, which DFT may not use (10 atoms): 13 s on 4 vCPUs (AMD EPYC).", "Our DFT code, r²SCAN+rVV10 single point, 2 runs (10 atoms, 25 k-points): 11 s and 14 s (spin-polarised) on 4 vCPUs (AMD EPYC).", "Our DFT code, r²SCAN+rVV10 relaxation (10 atoms, 25 k-points, 5 steps): 16 s on 4 vCPUs (AMD EPYC).", "Our DFT code, r²SCAN+rVV10 relaxation (10 atoms, 128 k-points, 2 steps): 7 s on 16 vCPUs (AMD EPYC).", "Our DFT code, r²SCAN+rVV10 single point with band energies (10 atoms, 25 k-points, bands at 50 k-points): 9 s on 16 vCPUs (AMD EPYC).", "Our DFT code, r²SCAN+rVV10 single point with band energies (10 atoms, 25 k-points, bands at 26 k-points): 15 s on 4 vCPUs (AMD EPYC).", "Our DFT code, r²SCAN+rVV10+SOC single point with band energies, 2 runs (10 atoms, 25 k-points): 10 s (bands at 7 k-points) and 14 s (with a search for the band edges over many further k-points) on 16 vCPUs (AMD EPYC).", "Together these used 15 vCPU-minutes."]}}